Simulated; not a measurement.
{"formula": "ScMg", "space_group": "P4/nmm", "property": "a calculation that gave no result", "of": {"calculation": "magnetocrystalline anisotropy", "settings": {"functional": "r2SCAN", "self-consistent": false}}, "method": {"name": "magnetocrystalline anisotropy, for the crystal as relaxed in r²SCAN", "program": "dft"}, "caution": "The crystal's structure or ground state is in some doubt; see the notes after the results.", "structure": {"origin_choice": 2, "cell": {"a": 3.256, "c": 8.949}, "sites": [["Sc", "2c", 0.25, 0.25, 0.1261], ["Mg", "2c", 0.25, 0.25, 0.6185]], "relaxed_in": "r²SCAN", "starting_structure": "a calculated one from the Alexandria database"}, "ground_state": {"method": "r²SCAN", "program": "dft", "energy_above_hull_meV_per_atom": 0, "magnetic_order": "ferromagnetic", "kind_of_order_is_decided_in_this_method": false}, "notes_on_the_results": {"notes": ["The anisotropy is not settled, since the spins' response to spin–orbit coupling could not be solved.", "The remaining notes are on the crystal's structure and ground state.", "The magnetic order is undecided, since the lowest states are too close to rank with confidence. DFT often gives a metal weak moments that the real one lacks, so this one's may not be real."]}, "run_times": {"this_calculation": ["r²SCAN single point with force-theorem magnetic anisotropy, stopped by an error (4 atoms, 432 k-points, spin-polarised): 12 s on 16 vCPUs (AMD EPYC)."]}}